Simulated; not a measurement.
{"formula": "LaRh2SbAs", "space_group": "P4/nmm", "property": "Mössbauer parameters", "of": {"nucleus": "121Sb"}, "method": {"name": "r²SCAN", "program": "dft", "known_error": "In our tests its isomer shifts missed 16 measured ones by 0.5 mm/s on average, and its quadrupole couplings missed 83 measured ones of various elements, three of them Sb's, by 10% in the median."}, "notes": ["The parameters are for atoms at rest. Velocities are for the γ ray of 37.13 keV. The coupling is eQVzz, for the ground level's tabulated quadrupole moment Q of −543 mb (Stone, IAEA, INDC(NDS)-0833, 2021).", "The hyperfine field rests on the calculated magnetic order, leaves out its orbital and dipolar parts, and isn't given as a value. At Sb in Pd₂MnSb it was 15% too large (Phys. Rev. C 13, OSTI 7362589).", "The isomer shift is against InSb, from the density at the nucleus by a straight line that is fitted to the measured shifts of 16 sites. In our tests that line put InSb itself at +0.47 mm/s, and not at zero. How well it ranks similar crystals hasn't been tested.", "Spin–orbit coupling is left out, which can move the gradients at and beside Sb. In our tests it moved some heavy elements' by next to nothing, and Bi's in Bi₂Se₃ by over half.", "The gradients are those of the magnetic state, whose order, uneven filling of the orbitals or slight distortion can give a site a gradient or an asymmetry that the structure's symmetry forbids.", "The remaining notes are on the crystal's structure and ground state.", "The magnetic orders were compared without spin–orbit coupling, which is strong on Rh, and can change which is lowest."], "caution": "The crystal's structure or ground state is in some doubt; see the notes after the results.", "values": {"sites": {"Sb": {"isomer_shift_mm_per_s": 2.04, "quadrupole_coupling_mm_per_s": 0.51, "Vzz_1e21_V_per_m2": -1.17, "asymmetry": 0, "Vzz_axis": "along c (towards a neighbouring Rh)", "contact_hyperfine_field_T": null}}}, "structure": {"origin_choice": 2, "cell": {"a": 4.473, "c": 10.131}, "sites": [["La", "2c", 0.25, 0.25, 0.2679], ["Rh", "2a", 0.75, 0.25, 0], ["Rh", "2c", 0.25, 0.25, 0.6019], ["Sb", "2c", 0.25, 0.25, 0.8613], ["As", "2b", 0.75, 0.25, 0.5]], "relaxed_in": "r²SCAN", "starting_structure": "a calculated one from the Open Quantum Materials Database"}, "ground_state": {"method": "r²SCAN", "program": "dft", "energy_above_hull_meV_per_atom": 0, "magnetic_order": "antiferromagnetic", "kind_of_order_is_decided_in_this_method": false}, "notes_on_the_results": {"notes": ["At Sb the calculation gives a contact hyperfine field of size 3.3 T.", "By Löwdin's projections, Sb's valence shell holds 1.50 s and 3.44 p electrons, of which the p orbital along the axis of Vzz holds 1.14 electrons, and the two across it 1.15 each on average. These counts move charge from anions to cations, so they compare only between sites with like neighbours, and to about 0.03 electron. In our tests an imbalance of under 0.2 electron followed the gradient poorly. In a few test crystals an s electron was worth about −19 mm/s of shift, and a p electron +1.", "The remaining notes are on the crystal's structure and ground state.", "The magnetic order is undecided, since the lowest states are too close to rank with confidence. DFT often gives a metal weak moments that the real one lacks, so this one's may not be real."]}, "run_times": {"this_property": ["r²SCAN single point with electric field gradients, 2 runs (20 atoms, spin-polarised): 44 s (256 k-points) and 48 s (484 k-points) on 16 vCPUs (AMD EPYC).", "r²SCAN single point (20 atoms, 256 k-points, spin-polarised): 53 s on 16 vCPUs (AMD EPYC).", "Together these used 39 vCPU-minutes."]}}